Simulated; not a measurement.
{"formula": "Tm(OH)2Cl", "space_group": "P2_1/m", "property": "surface energy and band edges", "of": {"face": "(1 0 0)", "termination": "O, with H at 0.12 Å beneath it as cut"}, "method": {"name": "r²SCAN+rVV10 on a slab, with HSE06 for the band edges that are marked so", "program": "our DFT code", "known_error": "In our tests on ten faces, ionisation energies were on average 0.4 eV off in HSE06 and 0.8 in r²SCAN, and up to 1.1 and 1.7 too low (MgO), and seven faces' affinities 0.3 and 0.4 eV off on average, and up to 0.9 and 1.2; the surface energy is untested."}, "notes": ["Layers, chains or molecules can stay where the learned potential left them, with forces under the limit, so the outer atoms' moves are unsure.", "The cut breaks 8.7 Tm–O (2.33 Å) bonds per nm², for the two new faces together.", "The band edges leave out the 4f levels of Tm, which may really lie in the gap and set the ionisation energy or the affinity.", "The slab is bare and stoichiometric. A learned potential (PET-OMat) chose its cut and starting positions, from which r²SCAN+rVV10 relaxed it, with its middle held. A reconstruction may have been missed.", "The remaining notes are on the crystal's structure and ground state.", "Tm is calculated as trivalent, with its 4f electrons held in the core, so their moment and levels are left out. Its PAW file is pslibrary's, regenerated with an added f projector that was set by agreement with VASP.", "Tm's empty 4f level may really lie below the conduction band, and narrow the gap.", "The gap in r²SCAN+rVV10 is usually too narrow, unless a real 4f level lies inside it."], "values": {"surface_energy_J_per_m2": 0.54, "ionisation_energy_eV": 7.41, "electron_affinity_eV": 2.14, "ionisation_energy_hse06_eV": 8.03, "electron_affinity_hse06_eV": 1.76, "gap_at_face_eV": 5.27, "tensile_surface_stress_averaged_over_directions_N_per_m": 1.1, "outer_atoms_move_out_from_slab_middle_A": {"O": -0.01}}, "structure": {"cell": {"a": 6.102, "b": 3.512, "c": 6.523, "beta": 105.54}, "sites": [["Tm", "2e", 0.2183, 0.25, 0.3917], ["O", "2e", 0.0454, 0.25, 0.6603], ["O", "2e", 0.6048, 0.25, 0.408], ["H", "2e", 0.1375, 0.25, 0.8066], ["H", "2e", 0.6255, 0.25, 0.2658], ["Cl", "2e", 0.7281, 0.25, 0.9256]], "relaxed_in": "r²SCAN+rVV10", "starting_structure": "a measured one from the Crystallography Open Database", "slab": {"atoms": 36, "thickness_A": 17.6, "surface_cell": {"a": 3.51, "b": 6.52, "gamma": 90.0}}}, "ground_state": {"method": "r²SCAN+rVV10", "program": "our DFT code", "energy_above_hull_meV_per_atom": 0, "magnetic_order_without_4f_moments": "none"}, "run_times": {"this_property": ["The learned potential PET-OMat, first guess at the structure, which DFT may not use (12 atoms): 8 s on 4 vCPUs (Intel Xeon).", "The learned potential PET-OMat, screening and relaxations of candidate slabs, 3 runs (at most 128 atoms): from 63 s (1 face) to 6.1 min (13 faces) on 16 vCPUs, summing to 9.1 min.", "Our DFT code, r²SCAN+rVV10 relaxation in a fixed cell, 8 runs (15 k-points, cell with vacuum): from 10 s (24 atoms, 6 steps) to 23 s (48 atoms, 7 steps) on 16 vCPUs (AMD EPYC), summing to 2.1 min.", "Our DFT code, r²SCAN+rVV10 single point, 8 runs (cell with vacuum): from 6 s (24 atoms, 24 k-points) to 15 s (48 atoms, 18 k-points) on 16 vCPUs (AMD EPYC), summing to 90 s.", "Our DFT code, r²SCAN+rVV10 single point, 7 runs: from 8 s (12 atoms, 90 k-points) to 27 s (36 atoms, 8 k-points, cell with vacuum) on 4 vCPUs (AMD EPYC), summing to 1.7 min.", "Our DFT code, r²SCAN+rVV10 single point with band energies, 4 runs (bands at 28 k-points, cell with vacuum): from 17 s (36 atoms, 24 k-points) to 27 s (48 atoms, 18 k-points) on 16 vCPUs (AMD EPYC), summing to 93 s.", "Our DFT code, r²SCAN+rVV10 single point with band energies, 2 runs (12 atoms, bands at 1 k-point): 6 s (48 k-points) and 7 s (50 k-points) on 4 vCPUs (AMD EPYC).", "Our DFT code, HSE06 single point, 5 runs: from 18 s (12 atoms, 48 k-points) to 3.2 min (36 atoms, 8 k-points, cell with vacuum) on 16 vCPUs (AMD EPYC), summing to 8.7 min.", "Together these used 6.3 vCPU-hours.", "These runs were for 4 cuts of its faces together."]}}